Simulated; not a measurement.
{"formula": "Ta5Sb4", "space_group": "I4/m", "property": "surface energy and work function", "of": {"face": "(1 0 0)", "termination": "Sb, with Ta at 1.10 Å beneath it as cut"}, "method": {"name": "r²SCAN on a slab", "program": "dft", "known_error": "In our r²SCAN tests, work functions were 0.2 eV too low on average and up to 0.7 (37 faces of 16 crystals), and five elements' mean surface energies within 21% of measurement; compounds' are untested."}, "notes": ["The surface stress is rough: in our test on one face of a metal, it went from 0.8 to 1.9 N/m with the mesh and the thickness.", "The cut isn't flat, but goes round some atoms.", "The cut breaks 10.9 Ta–Sb (2.79 Å) and 10.9 Ta–Ta (3.36 Å) bonds per nm², for the two new faces together.", "The slab is bare and stoichiometric. A learned potential (PET-OMat) chose its cut and starting positions, from which r²SCAN relaxed it. A reconstruction may have been missed, and no other thickness was tried.", "The values leave out spin–orbit coupling."], "caution": "The crystal's structure or ground state is in some doubt; see the notes after the results.", "structure": {"cell": {"a": 10.303, "c": 3.574}, "sites": [["Ta", "2a", 0, 0, 0], ["Ta", "8h", 0.3127, 0.373, 0], ["Sb", "8h", 0.0534, 0.294, 0]], "relaxed_in": "r²SCAN", "starting_structure": "a measured one from the Crystallography Open Database", "slab": {"atoms": 27, "thickness_A": 15.5, "surface_cell": {"a": 3.57, "b": 10.3, "gamma": 90.0}}}, "values": {"surface_energy_J_per_m2": 1.1, "work_function_eV": 4.75, "tensile_surface_stress_averaged_over_directions_N_per_m": 0.8, "outer_atoms_move_out_from_slab_middle_A": {"Sb": 0.42}}, "ground_state": {"method": "r²SCAN", "program": "dft", "energy_above_hull_meV_per_atom": 0, "magnetic_order": "none"}, "notes_on_the_results": {"notes": ["The remaining notes are on the crystal's structure and ground state.", "Learned potentials relaxed some other structures of this formula and put them higher, and DFT didn't calculate them, so one may still be lower."]}, "run_times": {"this_property": ["The learned potential PET-OMat, first guess at the structure, which DFT may not use (9 atoms): 8 s on 4 vCPUs (Intel Xeon).", "The learned potential PET-OMat, screening and relaxations of candidate slabs, 3 runs (at most 112 atoms): from 33 s (1 face) to 3.7 min (14 faces) on 16 vCPUs (AMD EPYC), summing to 5.4 min.", "r²SCAN relaxation in a fixed cell (18 atoms, 55 k-points, cell with vacuum, 6 steps): 52 s on 4 vCPUs (AMD EPYC 9R45).", "r²SCAN relaxation in a fixed cell (36 atoms, 33 k-points, cell with vacuum, 7 steps): 69 s on 16 vCPUs (AMD EPYC).", "r²SCAN single point, 4 runs: from 60 s (9 atoms, 1,152 k-points) to 3.7 min (9 atoms, 1,280 k-points) on 4 vCPUs, summing to 8.2 min.", "r²SCAN relaxation in a fixed cell (27 atoms, 44 k-points, cell with vacuum, 7 steps): 89 s on 16 vCPUs (Intel Xeon).", "r²SCAN single point, 2 runs: 54 s (9 atoms, 1,248 k-points) and 70 s (27 atoms, 96 k-points, cell with vacuum) on 16 vCPUs (Intel Xeon).", "Together these used 3.3 vCPU-hours.", "These runs were for 3 cuts of its faces together."]}}